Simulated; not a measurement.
{"formula": "La3AgZn3", "space_group": "Imm2", "property": "orbital make-up of the electronic states", "method": {"name": "r²SCAN, with Löwdin's projections of the states", "program": "our DFT code", "known_error": "In our tests on 61 crystals, our DFT code and VASP agreed within 0.05 eV on a centre and 1 point on a share nine times in ten, but another choice of orbitals often changes a share by 10 to 60% of itself, and typically moves a centre by 0.1 eV, or by 0.3 for an early metal's d and 0.7 for a metal's p."}, "notes": ["Our DFT code projects the states on free atoms' orbitals, made orthogonal by Löwdin's method, and our own script averages over energy, so counts and shares are approximate.", "A shell's centre is the mean energy of the middle 80% of its filled states, over all its element's atoms, and its marks are the means around their 10% and 90% points. Its count includes its share of the bonds, so a formally empty shell has one too.", "In our tests against measurement (in arXiv:1505.05245 and arXiv:2007.11150), r²SCAN put the d states of Zn and Cd 1.6 to 3.2 eV too high.", "Energies are from the Fermi level, and states are counted down to −12 eV, or −17 for La 5d and Zn 3d. A shell may have gaps between its marks, so its centre is a mean and needn't be a level. Weight in a distant band can pull a mark far out, and the centre too.", "Densities of states are of both spins, and are converged to about 5%, except beside narrow peaks and in dips. Those at the Fermi level are averaged over about 0.1 eV, so beside a steep edge they take in its tail.", "The rest of the states lies in shells that aren't named, such as most elements' outer s, or in no orbital, as between the atoms. Most metals' empty p shells aren't projected on, so their neighbours' counts and shares take in part of that weight.", "The d shell of La is wide enough to take in part of the neighbours' states, so its weight in the filled states and at the Fermi level can be too high.", "The f shell of La is empty in the free atom, so its count is mixed in from other states, and its weight in the filled states and at the Fermi level depends much on the projection."], "structure": {"cell": {"a": 3.767, "b": 4.611, "c": 20.488}, "sites": [["La", "2a", 0, 0, 0], ["La", "2a", 0, 0, 0.3828], ["La", "2b", 0, 0.5, 0.1891], ["Ag", "2b", 0, 0.5, 0.7554], ["Zn", "2a", 0, 0, 0.556], ["Zn", "2a", 0, 0, 0.8285], ["Zn", "2b", 0, 0.5, 0.6233]], "relaxed_in": "r²SCAN", "starting_structure": "a calculated one from the Alexandria database"}, "values": {"filled_shells": {"La 5d": {"electrons_per_atom": 2.6, "centre_eV": -1.52, "lower_mark_eV": -4.8, "upper_mark_eV": -0.2}, "La 4f": {"electrons_per_atom": 0.1, "centre_eV": -1.08, "lower_mark_eV": -4.8, "upper_mark_eV": -0.1}, "Ag 4d": {"electrons_per_atom": 9.7, "centre_eV": -5.28, "lower_mark_eV": -5.8, "upper_mark_eV": -4.7}, "Zn 3d": {"electrons_per_atom": 9.9, "centre_eV": -7.26, "lower_mark_eV": -7.5, "upper_mark_eV": -7.0}}, "states_at_the_fermi_level_per_eV_per_atom": 0.9, "mean_states_per_eV_per_atom_in_ranges_from_the_fermi_level": {"−1.5 to 0 eV": 0.72, "−0.3 to 0 eV": 0.79, "0 to 0.3 eV": 0.98, "0 to 1.5 eV": 0.93}, "shares_at_the_fermi_level_percent": {"La 5d": 66, "La 4f": 7, "Ag 4d": 1, "Zn 3d": 1, "the rest": 26}, "states_at_the_fermi_level_per_eV_per_atom_of_its_element": {"La 5d": 1.38, "La 4f": 0.15, "Ag 4d": 0.052, "Zn 3d": 0.012}}, "ground_state": {"method": "r²SCAN", "program": "our DFT code", "energy_above_hull_meV_per_atom": 34, "magnetic_order": "none"}, "notes_on_the_results": {"notes": ["Within 1.5 eV of the Fermi level the density of states, per eV and atom and averaged over about 0.1 eV, is highest (1.19) at +0.30 eV. It stays above half of that from −1.18 to +1.23 eV. Within 1.5 eV of the Fermi level it is lowest (0.25) at the lower end of that range."]}, "run_times": {"this_property": ["Our DFT code, r²SCAN single point with density of states (7 atoms, 10×10×10 k-mesh, 18×18×18 k-mesh for the density of states): 57 s on 16 vCPUs (AMD EPYC)."]}}